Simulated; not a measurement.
{"material": "amorphous SiO₂/largely crystalline HfO₂ with an oxide layer of 75% Pr and 25% Sr", "family": "dipole layers between amorphous silica and largely crystalline hafnia", "design": {"dopant": "Sr", "codopant": "Pr", "share": 75}, "added_cations_1e14_per_cm2": {"Pr": 5.44, "Sr": 1.81}, "method": "Learned potentials made this structure. NEP89 quenched the two films, and PET-MAD relaxed them, and then, with every mass set to 25 u, melted the middle of the stack at 5000 K, held it at 3200 K for 4.5 ps, cooled it to 1400 K in 9 ps and then to 100 K, and relaxed it. r²SCAN in our DFT code at 500 eV (PAW, Γ point, dipole correction) then relaxed it for up to 12 steps, towards 0.12 eV/Å. Atoms tagged 0 stayed where the potentials put them, and those tagged 2 moved as one body. The undoped stacks' and crystalline oxides' values were calculated beforehand in our DFT code, with the same PAW files. A threshold shift is the vacuum step of a blank, which is the same stack with a layer of HfO₂, less this stack's. The learned potential is poor for open 4f shells, so it melted La in place of Pr, and only the DFT relaxation tells the two apart. There Pr is trivalent, with its 4f electrons held in the core, so their levels are left out of the gap.", "check_against_measurements": "This method missed its check: for six elements, differences between mean shifts were 0.32 V off, where 0.25 was allowed and predicting no change gives 0.44. That supports a large change's direction, and not its size. The other quantities are unchecked. No measured shift was compared for Pr. Measured with Sr alone, in other stacks: the most negative of five caps of unknown dose (Kirsch et al., Applied Physics Letters, 2008), whose shifts were 0.25 to 0.6 V in size (Sivasubramani et al., VLSI Symposium 2007).", "limits": "There is no silicon channel, gate metal or fixed charge, and the layer was put at the interface by hand. The potentials have no explicit long-range electrostatics. PET-MAD's energies favour large dipoles more than r²SCAN's do, so it probably exaggerates differences between layers. The slab's free faces can set its gap. The melt's height is fixed by an assumed volume for each oxide, which the added thickness mostly repeats.", "note": "This is one small glass. Its step scatters from glass to glass by 0.6 to 1.2 V, depending on the layer, so only the mean of many is a prediction. A state's shares are as our DFT code divides it among the atoms, and another division would give other shares.", "caution": "Some of these results are doubtful; see the notes after them.", "zero_of_the_shifts": "The blank only adds HfO₂ to HfO₂, which should shift nothing, yet its vacuum step lies 0.26 ± 0.05 V from that of the stack with no layer, for an unknown cause. So the zero of these shifts is unsure by about that much, and those from the blank were mostly more negative than the measured ones.", "threshold_shift_of_all_cells_V": {"mean": -0.801, "standard_error": 0.067, "cells": 128, "mean_from_the_stack_with_no_layer": -0.536}, "r2SCAN": {"vacuum_step_hafnia_less_silica_eV": 0.011, "slab_gap_eV": 3.05, "highest_filled_state_shares": {"O": 0.94, "Si": 0.0, "Hf": 0.02, "Pr": 0.04, "Sr": 0.01}, "lowest_empty_state_shares": {"O": 0.64, "Si": 0.24, "Hf": 0.01, "Pr": 0.08, "Sr": 0.04}, "threshold_shift_V": -1.836, "largest_force_left_eV_per_angstrom": 0.036, "dopants": {"Pr": {"effective_coordination_number": 4.75, "oxygen_bond_angstrom": 2.368, "share_of_its_oxygens_on_Si": 0.37, "share_of_its_oxygens_on_Hf": 0.47}, "Sr": {"effective_coordination_number": 4.89, "oxygen_bond_angstrom": 2.546, "share_of_its_oxygens_on_Si": 0.55, "share_of_its_oxygens_on_Hf": 0.36}}, "Si_O_Si_bridges": 44, "oxygens_on_one_Si": 8, "O_O_bonds": 0}, "structure_from_the_learned_potentials": {"cell_angstrom": [10.5, 10.5, 29.0], "elements": "O Si O O O O O O Si Si O O O Si O O O Si O O Si O O O Si Si O Si Si Si Si O O O O O O Si Si O Si O Si O O O O O Si Si O O O Si O O O Si O O Si O Si O O Si Si O O O O O Hf O O O Hf O O O O O O O O O Hf O Hf O O O O O O O Hf O O O O O Hf O Hf O O O Hf O Hf Hf Hf O O O Hf O Hf Hf O O O Hf Hf O Hf O Hf O O Hf O O O Hf O Hf Hf Hf O Hf O O O O O O O Pr Pr Pr Pr O Sr O Pr Pr O O Sr O O", "tags": "1100001100011111010100011011000110001000100101011100010010010101011010002121112222112222121221221112211112122222121211112112212221221111121221111111111111111111111", "positions_angstrom": [[10.069, 4.397, 11.793], [0.823, 1.127, 9.113], [7.84, 9.416, 5.483], [8.157, 5.403, 7.272], [1.144, 0.239, 5.73], [3.814, 4.537, 5.47], [7.132, 8.887, 10.071], [6.694, 0.988, 9.594], [5.002, 1.686, 6.005], [2.759, 5.348, 6.433], [5.724, 2.92, 5.259], [3.803, 1.478, 11.48], [4.59, 10.025, 9.717], [3.463, 0.029, 10.772], [7.226, 4.919, 11.627], [5.321, 6.958, 11.965], [7.448, 3.324, 8.781], [8.781, 5.307, 11.141], [1.737, 1.59, 7.852], [3.46, 9.342, 11.894], [8.158, 5.497, 5.645], [0.932, 2.723, 5.532], [3.029, 6.828, 5.851], [9.14, 5.113, 9.594], [8.477, 8.476, 10.967], [9.995, 9.21, 8.535], [9.833, 8.69, 10.044], [0.675, 2.988, 11.467], [6.322, 9.556, 6.049], [4.019, 7.942, 6.467], [8.679, 4.283, 8.323], [5.42, 5.667, 9.763], [8.753, 6.905, 11.422], [1.177, 5.092, 6.332], [6.14, 9.698, 7.667], [0.122, 8.522, 5.487], [0.545, 1.941, 12.633], [4.744, 5.787, 8.329], [5.435, 4.437, 5.714], [9.903, 0.354, 8.585], [5.643, 5.482, 11.359], [5.652, 0.36, 5.389], [0.051, 3.935, 6.11], [4.669, 4.266, 11.909], [9.838, 3.474, 7.504], [4.838, 3.0, 9.748], [8.956, 8.503, 7.523], [1.899, 0.234, 10.125], [3.514, 4.261, 15.768], [6.118, 2.367, 8.921], [4.578, 7.365, 7.904], [5.369, 8.294, 5.635], [9.338, 4.465, 5.156], [4.094, 7.914, 12.675], [8.583, 6.984, 5.245], [2.973, 9.179, 6.376], [0.273, 2.37, 10.0], [1.333, 9.26, 6.333], [5.412, 1.902, 7.55], [2.256, 3.565, 11.197], [9.041, 8.372, 5.901], [4.758, 8.392, 14.05], [1.845, 1.586, 6.232], [5.105, 4.236, 15.296], [5.596, 4.886, 7.276], [3.856, 3.079, 11.084], [6.169, 9.976, 9.264], [3.397, 1.702, 5.822], [3.364, 5.708, 16.557], [3.217, 5.222, 8.016], [0.969, 8.95, 7.89], [6.674, 5.241, 5.015], [6.453, 7.726, 23.558], [8.008, 9.282, 16.326], [10.409, 5.988, 23.932], [1.551, 4.165, 18.126], [8.044, 9.511, 18.394], [9.329, 2.486, 20.278], [2.351, 9.484, 23.979], [5.156, 9.475, 23.928], [2.669, 4.228, 22.155], [10.45, 4.239, 21.969], [4.147, 7.818, 18.258], [9.392, 0.756, 18.286], [2.352, 5.978, 23.973], [7.925, 0.729, 22.168], [6.451, 0.727, 23.555], [7.597, 9.48, 23.985], [0.248, 4.224, 19.846], [10.456, 0.73, 21.972], [8.167, 2.777, 16.388], [10.401, 2.491, 23.923], [2.675, 0.729, 22.164], [1.332, 5.97, 19.967], [5.206, 7.72, 21.97], [7.928, 7.733, 22.174], [2.87, 2.468, 18.613], [4.056, 9.484, 20.305], [7.463, 6.989, 14.417], [5.199, 4.225, 21.962], [2.345, 2.483, 23.974], [6.623, 2.408, 20.093], [5.506, 0.723, 19.843], [9.32, 9.463, 20.208], [2.853, 6.005, 18.561], [10.458, 7.745, 21.979], [3.303, 2.798, 16.544], [7.922, 4.235, 22.162], [3.79, 5.978, 22.445], [7.592, 2.48, 23.974], [9.04, 5.983, 22.458], [1.202, 4.232, 23.552], [2.78, 9.491, 18.723], [5.205, 0.722, 21.967], [1.354, 9.48, 20.136], [5.154, 5.971, 23.924], [5.469, 7.746, 19.851], [1.668, 0.694, 18.251], [0.194, 7.734, 19.817], [7.981, 5.938, 18.652], [5.15, 2.478, 23.921], [9.378, 7.685, 18.264], [4.066, 4.226, 18.591], [1.207, 7.733, 23.562], [1.202, 0.732, 23.557], [6.548, 5.98, 20.135], [3.791, 9.479, 22.451], [7.597, 5.976, 23.983], [9.035, 2.484, 22.449], [6.604, 9.513, 19.962], [10.407, 9.491, 23.943], [3.786, 2.479, 22.444], [4.071, 2.373, 20.31], [6.047, 0.758, 14.543], [6.85, 0.798, 18.147], [8.102, 2.485, 18.546], [7.794, 5.861, 16.661], [6.447, 4.228, 23.55], [0.201, 0.724, 19.822], [9.044, 9.484, 22.463], [2.676, 7.731, 22.167], [5.517, 4.184, 19.919], [9.466, 4.193, 18.281], [9.327, 5.975, 20.293], [2.254, 4.264, 14.736], [9.919, 4.997, 15.008], [1.354, 2.481, 20.037], [2.815, 6.989, 12.638], [1.636, 7.813, 18.233], [9.412, 7.448, 15.81], [0.128, 3.354, 16.263], [5.66, 1.83, 16.267], [6.996, 9.337, 14.07], [4.022, 6.117, 20.282], [0.585, 9.821, 12.568], [6.867, 4.169, 18.399], [7.507, 4.68, 14.805], [1.136, 5.824, 13.453], [6.827, 7.689, 18.301], [4.193, 0.704, 18.251], [5.443, 7.04, 16.204], [8.61, 9.415, 12.242], [0.33, 7.894, 14.035]]}, "structure_after_r2SCAN": {"cell_angstrom": [10.5, 10.5, 29.0], "elements": "O Si O O O O O O Si Si O O O Si O O O Si O O Si O O O Si Si O Si Si Si Si O O O O O O Si Si O Si O Si O O O O O Si Si O O O Si O O O Si O O Si O Si O O Si Si O O O O O Hf O O O Hf O O O O O O O O O Hf O Hf O O O O O O O Hf O O O O O Hf O Hf O O O Hf O Hf Hf Hf O O O Hf O Hf Hf O O O Hf Hf O Hf O Hf O O Hf O O O Hf O Hf Hf Hf O Hf O O O O O O O Pr Pr Pr Pr O Sr O Pr Pr O O Sr O O", "tags": "1100001100011111010100011011000110001000100101011100010010010101011010002121112222112222121221221112211112122222121211112112212221221111121221111111111111111111111", "positions_angstrom": [[10.073, 4.473, 11.755], [0.798, 1.161, 9.114], [7.84, 9.416, 5.483], [8.157, 5.403, 7.272], [1.144, 0.239, 5.73], [3.814, 4.537, 5.47], [7.084, 8.88, 10.074], [6.692, 0.982, 9.594], [5.002, 1.686, 6.005], [2.759, 5.348, 6.433], [5.724, 2.92, 5.259], [3.784, 1.464, 11.45], [4.556, 10.055, 9.668], [3.414, 0.034, 10.726], [7.201, 4.98, 11.632], [5.218, 6.958, 11.923], [7.448, 3.324, 8.781], [8.756, 5.354, 11.137], [1.737, 1.59, 7.852], [3.364, 9.311, 11.782], [8.158, 5.497, 5.645], [0.932, 2.723, 5.532], [3.029, 6.828, 5.851], [9.091, 5.151, 9.586], [8.439, 8.524, 10.99], [9.995, 9.21, 8.535], [9.788, 8.714, 10.043], [0.67, 3.058, 11.437], [6.322, 9.556, 6.049], [4.019, 7.942, 6.467], [8.679, 4.283, 8.323], [5.432, 5.657, 9.746], [8.766, 6.95, 11.443], [1.177, 5.092, 6.332], [6.14, 9.698, 7.667], [0.122, 8.522, 5.487], [0.48, 2.021, 12.597], [4.744, 5.787, 8.329], [5.435, 4.437, 5.714], [9.903, 0.354, 8.585], [5.599, 5.497, 11.35], [5.652, 0.36, 5.389], [0.051, 3.935, 6.11], [4.674, 4.246, 11.885], [9.838, 3.474, 7.504], [4.836, 2.992, 9.733], [8.956, 8.503, 7.523], [1.857, 0.273, 10.098], [3.168, 4.525, 15.632], [6.118, 2.363, 8.926], [4.578, 7.365, 7.904], [5.369, 8.294, 5.635], [9.338, 4.465, 5.156], [3.971, 7.915, 12.603], [8.583, 6.984, 5.245], [2.973, 9.179, 6.376], [0.243, 2.422, 9.973], [1.333, 9.26, 6.333], [5.412, 1.902, 7.55], [2.259, 3.556, 11.133], [9.041, 8.372, 5.901], [4.61, 8.502, 13.941], [1.845, 1.586, 6.232], [4.758, 4.486, 15.153], [5.596, 4.886, 7.276], [3.849, 3.065, 11.069], [6.142, 9.978, 9.265], [3.397, 1.702, 5.822], [3.009, 5.982, 16.392], [3.217, 5.222, 8.016], [0.969, 8.95, 7.89], [6.674, 5.241, 5.015], [6.089, 8.018, 23.394], [7.676, 9.58, 16.139], [10.045, 6.279, 23.768], [1.171, 4.438, 17.943], [7.676, 9.803, 18.241], [8.958, 2.788, 20.111], [1.987, 9.775, 23.815], [4.792, 9.767, 23.764], [2.306, 4.52, 21.991], [10.086, 4.531, 21.804], [3.774, 8.103, 18.097], [9.021, 1.073, 18.124], [1.988, 6.269, 23.809], [7.562, 1.021, 22.004], [6.088, 1.018, 23.391], [7.234, 9.772, 23.821], [-0.122, 4.515, 19.692], [10.092, 1.022, 21.808], [7.79, 3.081, 16.203], [10.038, 2.782, 23.758], [2.312, 1.02, 22.0], [0.97, 6.25, 19.796], [4.842, 8.012, 21.806], [7.564, 8.025, 22.01], [2.504, 2.746, 18.462], [3.69, 9.782, 20.134], [7.237, 7.282, 14.255], [4.835, 4.517, 21.798], [1.982, 2.774, 23.81], [6.258, 2.693, 19.931], [5.133, 1.014, 19.677], [8.955, 9.755, 20.02], [2.489, 6.306, 18.403], [10.094, 8.036, 21.815], [2.989, 3.062, 16.409], [7.558, 4.526, 21.998], [3.426, 6.269, 22.281], [7.229, 2.771, 23.81], [8.676, 6.275, 22.294], [0.838, 4.524, 23.388], [2.403, 9.781, 18.559], [4.841, 1.014, 21.803], [0.988, 9.775, 19.973], [4.791, 6.263, 23.76], [5.095, 8.049, 19.696], [1.285, 0.99, 18.089], [-0.167, 8.023, 19.652], [7.607, 6.236, 18.518], [4.787, 2.77, 23.757], [9.01, 7.964, 18.099], [3.679, 4.522, 18.448], [0.844, 8.025, 23.398], [0.838, 1.024, 23.392], [6.174, 6.278, 19.979], [3.427, 9.77, 22.286], [7.234, 6.268, 23.819], [8.672, 2.775, 22.284], [6.246, 9.82, 19.799], [10.044, 9.783, 23.779], [3.422, 2.771, 22.28], [3.708, 2.655, 20.14], [5.583, 0.962, 14.384], [6.476, 1.093, 17.965], [7.72, 2.779, 18.401], [7.406, 6.163, 16.536], [6.084, 4.519, 23.386], [-0.167, 1.021, 19.657], [8.68, 9.775, 22.298], [2.312, 8.023, 22.003], [5.141, 4.477, 19.76], [9.088, 4.484, 18.122], [8.968, 6.265, 20.13], [1.866, 4.474, 14.644], [9.559, 5.32, 14.868], [0.988, 2.778, 19.877], [2.715, 6.968, 12.587], [1.261, 8.102, 18.077], [9.054, 7.693, 15.689], [-0.232, 3.666, 16.167], [5.273, 2.113, 16.127], [6.753, 9.616, 13.954], [3.655, 6.418, 20.116], [0.491, 10.013, 12.649], [6.49, 4.462, 18.249], [7.179, 4.944, 14.708], [0.829, 6.095, 13.402], [6.463, 7.999, 18.155], [3.821, 0.995, 18.07], [5.119, 7.318, 16.091], [8.524, 9.517, 12.223], [0.192, 8.151, 14.074]]}, "notes_on_the_results": {"known_limit": "Where our DFT code holds a lanthanide's 4f shell in the core, it uses pslibrary's PAW files with an added f projector. That projector was set by agreement with VASP, so a repeat in VASP isn't wholly independent. "}, "run_times": ["melt and quench of 2 cells with the learned potential PET-MAD, 64 runs (163 atoms): 2,326 to 5,967 s each on 4 vCPUs (AMD EPYC, Intel Xeon).", "r²SCAN relaxation in our DFT code, 128 runs (163 atoms): 181 to 1,067 s each on 16 vCPUs (AMD EPYC, Intel Xeon).", "HSE06 single point in our DFT code, 4 runs (163 atoms): 485 to 1,467 s each on 16 vCPUs (AMD EPYC, Intel Xeon)."]}